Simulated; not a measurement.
{"formula": "Cs2NpIr3O12", "space_group": "R-3m", "property": "band gap", "method": {"name": "HSE06, without phonons or spin–orbit coupling", "program": "dft", "known_error": "In our tests HSE06 left no gap in two magnets that are measured to have one of about 1 eV or more."}, "notes": ["The calculation keeps the crystal's symmetry, so it could miss a gap that needs orbitals or charges to order, or atoms to pair.", "Spin–orbit coupling, which is left out, can open a gap in a partly filled 4d or 5d shell.", "The remaining notes are on the crystal's structure and ground state.", "A partly filled 5f shell has several states in r²SCAN, and a calculation can end in one that is up to 0.1 eV per atom above the lowest, with another gap and another ranking of the magnetic orders.", "The ground state's moments on neptunium are the spins alone, without the orbital moments that spin–orbit coupling brings. The real moments on neptunium, and their order, may be quite different, or they may vanish.", "r²SCAN puts the filled 5f levels of neptunium too high and the empty ones too low, which can close a gap, and then makes its magnetic order unreliable.", "Without a U, r²SCAN can turn an insulating oxide or halide with moments into a metal.", "The magnetic orders were compared without spin–orbit coupling, which is strong on Ir, and can change which is lowest.", "r²SCAN can give a metal moments that are too large, or that the real one lacks, and can choose the wrong order."], "caution": "Some of these results are doubtful; see the notes after them.", "structure": {"cell": {"a": 7.178, "c": 18.605}, "sites": [["Cs", "6c", 0, 0, 0.3824], ["Np", "3a", 0, 0, 0], ["Ir", "9d", 0.5, 0, 0.5], ["O", "18h", 0.1297, 0.8703, 0.1817], ["O", "18h", 0.1356, 0.8644, 0.9365]], "relaxed_in": "r²SCAN", "starting_structure": "a calculated one from the Alexandria database"}, "values": {"band_gap_eV": 0.0}, "ground_state": {"method": "r²SCAN", "program": "dft", "energy_above_hull_meV_per_atom": 6, "band_gap_eV": 0.0, "band_gap_with_spin_orbit_eV": 0.0, "magnetic_order": "ferrimagnetic"}, "notes_on_the_results": {"notes": ["Neither spin has a gap at the Fermi level in HSE06.", "The moments change markedly in HSE06: one on Ir is 0.68 μB and has turned over, against 0.47 μB in r²SCAN.", "The remaining notes are on the crystal's structure and ground state.", "In its magnetic order, a distortion strains the crystal by up to 0.2% and shifts atoms by up to 0.03 Å, which is averaged out in the structure that is given.", "Spin–orbit coupling takes the ground state's density of states at the Fermi level from 0.33 to 0.50 per eV per atom. So large a change may come from a sharp peak, and is then unreliable."]}, "run_times": {"this_property": ["HSE06 single point with band energies, 4 runs (18 atoms, 60 k-points, bands at 12 k-points, spin-polarised): 19 to 31 min each on 16 vCPUs (Intel Xeon), summing to 1.8 h.", "PBEsol+U single point, with its SCF unconverged (18 atoms, 2×2×2 k-mesh, spin-polarised): 2.8 min on 4 vCPUs (Intel Xeon).", "PBEsol+U single point, 13 runs (18 atoms, 2×2×2 k-mesh, spin-polarised): 29 s to 5.1 min each on 4 vCPUs (Intel Xeon), summing to 25 min.", "PBEsol+U search for the lowest filling of the orbitals (18 atoms, 2×2×2 k-mesh, spin-polarised, light settings): 4.6 min on 4 vCPUs (Intel Xeon).", "HSE06 single point with band energies, with its SCF unconverged (18 atoms, 60 k-points, bands at 12 k-points, spin-polarised): 3.2 min on 16 vCPUs (Intel Xeon).", "Together these used 32 vCPU-hours."]}}